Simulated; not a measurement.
{"material": "amorphous SiO₂/largely crystalline HfO₂ with an oxide layer of 75% Gd and 25% Zr", "family": "dipole layers between amorphous silica and largely crystalline hafnia", "design": {"dopant": "Zr", "codopant": "Gd", "share": 75}, "added_cations_1e14_per_cm2": {"Gd": 5.44, "Zr": 1.81}, "method": "Learned potentials made this structure. NEP89 quenched the two films, and PET-MAD relaxed them, and then, with every mass set to 25 u, melted the middle of the stack at 5000 K, held it at 3200 K for 4.5 ps, cooled it to 1400 K in 9 ps and then to 100 K, and relaxed it. r²SCAN in VASP at 420 eV (PAW, Γ point, dipole correction) then relaxed it for up to 12 steps, towards 0.12 eV/Å. Atoms tagged 0 stayed where the potentials put them, and those tagged 2 moved as one body. A threshold shift is the vacuum step of a blank, which is the same stack with a layer of HfO₂, less this stack's. The learned potential is poor for open 4f shells, so it melted Y in place of Gd, and only the DFT relaxation tells the two apart. There Gd is trivalent, with its 4f electrons held in the core, so their levels are left out of the gap. Our DFT code has no PAW file of Eu, Gd or Yb with 4f in the core, so VASP calculated these cells. The undoped ones are our DFT code's.", "check_against_measurements": "This method missed its check: for six elements, differences between mean shifts were 0.32 V off, where 0.25 was allowed and predicting no change gives 0.44. That supports a large change's direction, and not its size. The other quantities are unchecked. Measured with Gd alone, in other stacks: about −0.35 V from a cap of unknown dose, though +0.11 V without the gate's silicon overlayer (Caraveo-Frescas et al., Applied Physics Letters, 2012). No measured shift was compared for Zr.", "limits": "There is no silicon channel, gate metal or fixed charge, and the layer was put at the interface by hand. The potentials have no explicit long-range electrostatics. PET-MAD's energies favour large dipoles more than r²SCAN's do, so it probably exaggerates differences between layers. The slab's free faces can set its gap. The melt's height is fixed by an assumed volume for each oxide, which the added thickness mostly repeats.", "note": "This is one small glass. Its step scatters from glass to glass by 0.6 to 1.2 V, depending on the layer, so only the mean of many is a prediction. A state's shares are of its weight inside VASP's PAW spheres, and another division would give other shares.", "zero_of_the_shifts": "The blank only adds HfO₂ to HfO₂, which should shift nothing, yet its vacuum step lies 0.26 ± 0.05 V from that of the stack with no layer, for an unknown cause. So the zero of these shifts is unsure by about that much, and those from the blank were mostly more negative than the measured ones. This layer's mean shift is negative from the blank and positive from the stack with no layer, so the calculation doesn't show which way it moves a threshold.", "threshold_shift_of_all_cells_V": {"mean": -0.244, "standard_error": 0.07, "cells": 128, "mean_from_the_stack_with_no_layer": 0.021}, "r2SCAN": {"vacuum_step_hafnia_less_silica_eV": -1.266, "slab_gap_eV": 3.902, "highest_filled_state_shares": {"O": 0.94, "Si": 0.0, "Hf": 0.01, "Gd": 0.03, "Zr": 0.01}, "lowest_empty_state_shares": {"O": 0.14, "Si": 0.0, "Hf": 0.86, "Gd": 0.0, "Zr": 0.0}, "threshold_shift_V": -0.629, "largest_force_left_eV_per_angstrom": 0.08, "dopants": {"Gd": {"effective_coordination_number": 5.36, "oxygen_bond_angstrom": 2.297, "share_of_its_oxygens_on_Si": 0.46, "share_of_its_oxygens_on_Hf": 0.5}, "Zr": {"effective_coordination_number": 4.59, "oxygen_bond_angstrom": 2.053, "share_of_its_oxygens_on_Si": 0.3, "share_of_its_oxygens_on_Hf": 0.6}}, "Si_O_Si_bridges": 42, "oxygens_on_one_Si": 12, "O_O_bonds": 0}, "structure_from_the_learned_potentials": {"cell_angstrom": [10.5, 10.5, 29.0], "elements": "O O O O Si Si O Si Si Si Si O O Si O O O O Si O O O Si O O O Si Si O Si Si Si Si O O O O Si O O O Si O Si O O O O Si O O O O O O Si Si O Si O O O O O Si O O O O Si O O Hf O O O O O O O O O O O O O O Hf O Hf O Hf O O Hf O O O O O Hf Hf O Hf O O O O O Hf O Hf Hf Hf O Hf O Hf O Hf O O O O O O Hf Hf Hf O Hf O O O Hf Hf Hf O O O O Hf Hf O O Gd O O O O O Gd Zr O Gd O Gd O Zr O O O Gd Gd O", "tags": "111001101011111101001001001001000101011101111011100000110100111010100101112111121122211222112212121121212222222112221212121211122212112121121112111111111111111111111", "positions_angstrom": [[1.514, 5.716, 10.997], [8.214, 7.406, 12.535], [10.46, 6.215, 13.056], [1.158, 9.436, 7.188], [10.282, 9.322, 7.994], [6.71, 6.826, 12.66], [2.612, 0.774, 18.382], [3.871, 9.848, 6.502], [10.324, 4.623, 13.564], [7.702, 5.45, 6.453], [3.468, 0.37, 9.285], [1.787, 8.685, 10.46], [10.261, 4.548, 9.255], [6.093, 9.402, 14.408], [3.911, 10.093, 10.653], [9.721, 3.69, 12.356], [6.388, 6.367, 6.254], [10.028, 2.036, 10.169], [8.786, 3.986, 8.847], [4.925, 8.612, 6.332], [1.752, 3.181, 10.559], [4.45, 1.598, 8.824], [5.206, 7.167, 7.015], [0.94, 0.494, 11.532], [5.641, 7.363, 8.58], [8.546, 9.056, 5.414], [3.231, 8.674, 11.199], [4.771, 2.083, 7.31], [7.656, 3.997, 5.719], [1.289, 4.644, 9.875], [1.164, 9.407, 5.576], [3.706, 4.853, 7.91], [9.131, 0.048, 5.817], [4.738, 5.063, 9.248], [3.899, 6.18, 6.975], [8.028, 3.546, 10.263], [9.299, 10.493, 7.447], [9.027, 2.695, 11.267], [4.044, 1.917, 15.89], [3.933, 7.334, 10.572], [9.624, 7.906, 7.533], [0.512, 9.499, 10.975], [2.977, 8.363, 12.741], [8.007, 1.329, 13.626], [4.561, 1.726, 13.279], [0.422, 7.996, 5.168], [1.959, 0.976, 9.28], [6.209, 6.439, 11.13], [5.158, 6.54, 9.885], [3.931, 3.467, 7.078], [6.352, 2.299, 7.178], [4.395, 0.877, 6.267], [0.125, 0.099, 5.11], [2.744, 9.601, 5.317], [6.405, 8.954, 15.94], [1.09, 1.714, 10.424], [9.46, 7.758, 5.898], [10.377, 8.834, 12.338], [7.792, 2.586, 6.524], [8.871, 6.288, 5.678], [6.678, 5.392, 13.407], [8.335, 1.443, 12.014], [5.947, 8.054, 13.459], [8.246, 1.367, 5.535], [3.834, 1.014, 14.524], [8.867, 2.793, 7.736], [1.352, 4.351, 13.912], [2.251, 5.004, 8.609], [7.91, 5.144, 8.059], [9.654, 7.621, 13.185], [3.472, 9.816, 8.09], [10.133, 9.49, 9.615], [1.795, 2.706, 18.486], [0.286, 10.465, 16.852], [1.401, 9.516, 23.887], [2.271, 0.81, 14.3], [3.234, 4.246, 18.056], [7.418, 6.083, 16.298], [8.248, 7.866, 18.158], [6.644, 6.018, 23.889], [3.032, 9.425, 20.179], [7.483, 2.701, 16.505], [1.716, 7.766, 22.07], [9.459, 9.521, 23.837], [9.455, 6.025, 23.844], [8.22, 0.429, 18.013], [1.268, 5.658, 16.549], [5.496, 0.768, 23.458], [4.246, 4.275, 21.877], [8.088, 6.021, 22.368], [5.557, 7.628, 17.918], [4.424, 7.766, 19.753], [4.246, 0.768, 21.872], [6.971, 4.27, 22.074], [7.04, 6.065, 18.361], [6.97, 0.769, 22.073], [3.108, 6.016, 20.161], [4.202, 6.028, 23.835], [8.492, 6.05, 20.184], [3.066, 7.765, 18.137], [5.5, 4.27, 23.461], [4.276, 0.644, 19.64], [6.97, 7.77, 22.076], [4.548, 4.303, 19.729], [1.719, 0.768, 22.07], [9.498, 0.77, 21.883], [9.458, 2.519, 23.838], [6.644, 9.52, 23.89], [1.716, 4.272, 22.064], [2.834, 9.517, 22.354], [4.203, 9.521, 23.827], [9.182, 0.73, 19.736], [1.593, 9.534, 18.078], [0.253, 0.768, 23.465], [9.497, 4.272, 21.885], [5.495, 7.769, 23.462], [5.288, 4.032, 15.696], [0.254, 4.269, 23.465], [8.861, 4.884, 17.998], [0.251, 7.767, 23.468], [0.868, 4.514, 19.328], [1.4, 6.014, 23.888], [8.182, 9.488, 20.272], [1.4, 2.522, 23.881], [5.666, 6.09, 19.986], [3.004, 2.587, 20.248], [5.623, 2.526, 17.172], [2.836, 6.02, 22.356], [8.086, 9.52, 22.366], [4.203, 2.52, 23.826], [9.447, 4.142, 19.717], [6.644, 2.519, 23.885], [5.58, 9.493, 19.721], [5.373, 0.463, 17.71], [8.088, 2.519, 22.364], [9.47, 7.98, 19.761], [2.835, 2.521, 22.352], [5.283, 2.395, 19.295], [8.282, 2.543, 20.272], [9.498, 7.766, 21.884], [0.419, 7.401, 18.441], [1.91, 5.984, 18.356], [6.749, 9.501, 17.964], [4.245, 7.768, 21.874], [0.131, 9.742, 19.551], [2.452, 6.155, 12.826], [4.561, 9.966, 14.679], [10.344, 2.203, 18.867], [3.872, 4.656, 13.218], [5.959, 4.393, 18.179], [9.346, 1.107, 14.534], [2.932, 4.164, 15.483], [7.157, 4.42, 15.228], [2.297, 9.037, 16.16], [5.394, 3.486, 12.569], [1.227, 2.834, 16.62], [0.761, 9.983, 14.753], [7.2, 2.729, 13.828], [4.081, 8.082, 16.215], [7.09, 10.487, 13.791], [3.625, 6.498, 15.373], [9.345, 4.656, 14.868], [9.64, 1.902, 16.596], [9.685, 6.438, 16.437], [9.81, 8.046, 14.74]]}, "structure_after_r2SCAN": {"cell_angstrom": [10.5, 10.5, 29.0], "elements": "O O O O Si Si O Si Si Si Si O O Si O O O O Si O O O Si O O O Si Si O Si Si Si Si O O O O Si O O O Si O Si O O O O Si O O O O O O Si Si O Si O O O O O Si O O O O Si O O Hf O O O O O O O O O O O O O O Hf O Hf O Hf O O Hf O O O O O Hf Hf O Hf O O O O O Hf O Hf Hf Hf O Hf O Hf O Hf O O O O O O Hf Hf Hf O Hf O O O Hf Hf Hf O O O O Hf Hf O O Gd O O O O O Gd Zr O Gd O Gd O Zr O O O Gd Gd O", "tags": "111001101011111101001001001001000101011101111011100000110100111010100101112111121122211222112212121121212222222112221212121211122212112121121112111111111111111111111", "positions_angstrom": [[1.458, 5.767, 10.949], [8.145, 7.411, 12.404], [10.311, 6.097, 12.98], [1.158, 9.436, 7.188], [10.282, 9.322, 7.994], [6.682, 6.749, 12.553], [2.479, 0.707, 18.129], [3.871, 9.848, 6.502], [10.255, 4.499, 13.454], [7.702, 5.45, 6.453], [3.477, 0.366, 9.285], [1.805, 8.719, 10.349], [10.245, 4.551, 9.256], [6.004, 9.32, 14.218], [3.933, 10.084, 10.643], [9.661, 3.545, 12.268], [6.388, 6.367, 6.254], [10.016, 1.992, 10.067], [8.786, 3.986, 8.847], [4.925, 8.612, 6.332], [1.704, 3.185, 10.555], [4.45, 1.598, 8.824], [5.206, 7.167, 7.015], [0.888, 0.47, 11.506], [5.641, 7.363, 8.58], [8.546, 9.056, 5.414], [3.209, 8.684, 11.164], [4.771, 2.083, 7.31], [7.656, 3.997, 5.719], [1.271, 4.653, 9.864], [1.164, 9.407, 5.576], [3.706, 4.853, 7.91], [9.131, 0.048, 5.817], [4.728, 5.048, 9.237], [3.899, 6.18, 6.975], [7.985, 3.505, 10.21], [9.299, 10.493, 7.447], [8.973, 2.589, 11.156], [4.008, 1.811, 15.654], [3.939, 7.326, 10.604], [9.624, 7.906, 7.533], [0.512, 9.47, 10.918], [2.85, 8.417, 12.693], [7.911, 1.214, 13.404], [4.54, 1.643, 13.02], [0.422, 7.996, 5.168], [1.974, 0.976, 9.29], [6.215, 6.357, 11.034], [5.131, 6.529, 9.858], [3.931, 3.467, 7.078], [6.352, 2.299, 7.178], [4.395, 0.877, 6.267], [0.125, 0.099, 5.11], [2.744, 9.601, 5.317], [6.318, 8.911, 15.754], [1.069, 1.704, 10.406], [9.46, 7.758, 5.898], [10.384, 8.73, 12.236], [7.792, 2.586, 6.524], [8.871, 6.288, 5.678], [6.692, 5.3, 13.257], [8.246, 1.308, 11.8], [5.84, 7.94, 13.32], [8.246, 1.367, 5.535], [3.789, 0.956, 14.265], [8.867, 2.793, 7.736], [1.305, 4.253, 13.712], [2.251, 5.004, 8.609], [7.91, 5.144, 8.059], [9.591, 7.546, 13.057], [3.472, 9.816, 8.09], [10.102, 9.484, 9.598], [1.654, 2.637, 18.258], [0.198, 10.406, 16.617], [1.22, 9.436, 23.583], [2.217, 0.849, 14.048], [3.097, 4.176, 17.815], [7.27, 6.011, 16.069], [8.113, 7.771, 17.902], [6.463, 5.937, 23.586], [2.853, 9.341, 19.883], [7.355, 2.571, 16.299], [1.535, 7.685, 21.767], [9.278, 9.44, 23.534], [9.274, 5.944, 23.541], [8.099, 0.336, 17.739], [1.155, 5.588, 16.298], [5.315, 0.688, 23.155], [4.065, 4.195, 21.573], [7.907, 5.941, 22.064], [5.426, 7.558, 17.678], [4.266, 7.676, 19.48], [4.065, 0.688, 21.568], [6.791, 4.19, 21.77], [6.888, 5.974, 18.108], [6.79, 0.689, 21.77], [2.941, 5.939, 19.894], [4.021, 5.948, 23.532], [8.324, 5.964, 19.901], [2.927, 7.664, 17.874], [5.319, 4.189, 23.158], [4.133, 0.55, 19.366], [6.789, 7.689, 21.773], [4.395, 4.225, 19.464], [1.538, 0.688, 21.766], [9.317, 0.689, 21.58], [9.277, 2.439, 23.535], [6.464, 9.439, 23.586], [1.536, 4.191, 21.761], [2.653, 9.437, 22.05], [4.022, 9.44, 23.523], [9.04, 0.649, 19.449], [1.473, 9.473, 17.835], [0.072, 0.687, 23.161], [9.316, 4.191, 21.581], [5.315, 7.688, 23.159], [5.214, 3.938, 15.516], [0.073, 4.188, 23.162], [8.679, 4.762, 17.741], [0.07, 7.686, 23.165], [0.702, 4.444, 19.038], [1.219, 5.934, 23.584], [8.01, 9.413, 19.968], [1.22, 2.441, 23.578], [5.493, 6.015, 19.716], [2.834, 2.521, 19.98], [5.519, 2.429, 16.962], [2.656, 5.939, 22.053], [7.905, 9.439, 22.062], [4.022, 2.44, 23.522], [9.297, 4.048, 19.44], [6.464, 2.439, 23.582], [5.408, 9.394, 19.492], [5.258, 0.368, 17.511], [7.907, 2.439, 22.061], [9.323, 7.909, 19.487], [2.654, 2.44, 22.048], [5.109, 2.31, 19.068], [8.125, 2.452, 19.98], [9.318, 7.686, 21.58], [0.279, 7.296, 18.215], [1.776, 5.903, 18.094], [6.634, 9.418, 17.778], [4.064, 7.687, 21.57], [-0.034, 9.652, 19.269], [2.449, 6.137, 12.8], [4.48, 9.905, 14.454], [10.225, 2.12, 18.646], [3.869, 4.581, 13.009], [5.836, 4.291, 17.968], [9.262, 0.99, 14.283], [2.858, 4.015, 15.288], [7.083, 4.301, 15.056], [2.216, 8.997, 15.936], [5.38, 3.416, 12.269], [1.146, 2.751, 16.39], [0.729, 9.944, 14.479], [7.129, 2.624, 13.618], [3.986, 8.017, 15.988], [7.0, 10.373, 13.559], [3.503, 6.44, 15.123], [9.291, 4.445, 14.773], [9.538, 1.856, 16.326], [9.564, 6.401, 16.242], [9.721, 8.001, 14.597]]}, "run_times": ["melt and quench of 2 cells with the learned potential PET-MAD, 64 runs (165 atoms): 2,067 to 12,737 s each on 4 vCPUs (AMD EPYC, Intel Xeon).", "r²SCAN relaxation in VASP, 128 runs (165 atoms): 1,001 to 4,158 s each on 16 vCPUs (AMD EPYC, Intel Xeon).", "HSE06 single point in VASP, 4 runs (165 atoms): 1,374 to 1,859 s each on 16 vCPUs (AMD EPYC, Intel Xeon)."]}